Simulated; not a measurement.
{"formula": "Mg2SnSiP4", "space_group": "I-4", "property": "core-level shift in X-ray photoemission", "of": {"line": "Sn 3d", "reference": "white tin, in space group 141"}, "method": {"name": "r²SCAN without spin–orbit coupling, with a core electron taken out of one atom in a supercell of 64 atoms, and the valence electrons relaxed (ΔSCF). Our own script subtracts the reference crystal's result", "program": "VASP 6.6.1, with our DFT code and pydefect 0.10.1 for a charged supercell's images", "known_error": "In our tests on 31 lines of mostly covalent crystals with a gap and no oxygen or halogen, it missed the measured shifts by 0.3 eV on average, usually too high, and by about 0.9 in diamond, AlN and ZnS, while in ionic oxides most shifts were about 1 eV too high."}, "notes": ["The hole leaves the supercell charged. The screening part includes a correction of +0.23 eV for its periodic images, with the electrons' permittivity of 7.8 to 8.3 that our DFT code gives in r²SCAN.", "Counted from the valence band's top, as the known error's measurements of such crystals are too, a shift tells as much of that top as of the atom's charge. Counted from the Fermi level, as most spectra are, the line would lie higher by up to that top's real distance from the conduction band. The top is r²SCAN's, whose error differs between kinds of state, so a small shift between two crystals with unlike tops may be the functional's.", "A positive shift is a higher binding energy than the reference's. The initial-state part is from the level's depth in the ground state, and the screening part is positive where the hole is screened less well than in the reference. Satellites, vibrations and surfaces are left out.", "The level's depth is from the crystal's own cell, and the screening part from two runs of the supercell with the same settings, with the hole and without. There the hole's atom is a species of its own, and the others may have softer PAW files.", "The reference was calculated at its measured structure.", "The remaining notes are on the crystal's structure and ground state.", "The gap in r²SCAN is typically 20 to 30% too narrow, by our tests."], "values": {"binding_energy_from_the_valence_band_top_eV": 485.11, "binding_energy_shift_eV": 0.21, "initial_state_part_eV": -0.54, "screening_part_eV": 0.76, "counted_from": "the valence band's top", "reference_counted_from": "the Fermi level"}, "structure": {"cell": {"a": 5.8, "c": 10.888}, "sites": [["Mg", "2a", 0, 0, 0], ["Mg", "2c", 0, 0.5, 0.25], ["Sn", "2b", 0, 0, 0.5], ["Si", "2d", 0, 0.5, 0.75], ["P", "8g", 0.2287, 0.273, 0.8661]], "relaxed_in": "r²SCAN", "starting_structure": "a calculated one from the Open Quantum Materials Database"}, "ground_state": {"method": "r²SCAN", "program": "our DFT code", "energy_above_hull_meV_per_atom": 4, "magnetic_order": "none"}, "run_times": {"this_property": ["Our DFT code, r²SCAN DFPT permittivity and Born charges with their ground state (8 atoms, 5×5×5 k-mesh, further k-points of its own for the field's response): 14 s on 16 vCPUs (AMD EPYC).", "pydefect, image-charge correction: 2 s on 4 vCPUs (AMD EPYC).", "Its runs, timed or not, include those on its reference."]}}